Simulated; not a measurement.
{"formula": "BiBr", "space_group": "C2/m", "property": "phonon spectrum", "method": {"name": "harmonic phonons by finite displacements in r²SCAN+rVV10", "program": "The DFT code for the forces and phonopy 4.13 for the interpolation, with our own scripts for the force constants and sums", "known_error": "In our tests of r²SCAN on insulators without moments, the highest optical frequency at Γ, without any longitudinal shift, was typically 1.3% from the measured one (91 crystals) and the entropy at 298 K 1.2% (62), with nine in ten within about 6 and 4%, but one soft polar mode was 30% too low."}, "notes": ["The force constants are from frozen waves at 6 distinct wavevectors, on a superlattice that is at least 8 Å across.", "The LO–TO splitting is from Born charges and ε∞ found by perturbation theory with r²SCAN.", "The optical frequencies at Γ are without the shift of the longitudinal modes.", "The sums over the modes are given whether or not the crystal survives to each temperature, and leave out anharmonicity and thermal expansion.", "An instability between the calculated wavevectors could be missed, as could a weak one to a uniform strain.", "The Debye temperature is that of a Debye spectrum with the same mean frequency, and can lie far from the usual one, which rests on the sound waves.", "The dispersion's lines are in the reciprocal axes of the conventional cell, and run from Γ up to the wave that doubles the primitive cell. A point with * is interpolated, which is least sure for the lowest branches, and can make a real mode imaginary. At ζ = 0 the longitudinal modes have their shift for that direction. On a superlattice under 10 Å across, a low mode with * can be off by half or more, as one was in our test of HfVGe.", "Wavevectors q are in the reciprocal axes of the conventional cell.", "The vibrations are calculated without spin–orbit coupling, which can shift them with such heavy atoms.", "The remaining notes are on the crystal's structure and ground state.", "Without spin–orbit coupling, the gap in r²SCAN+rVV10 of a compound of Pb, Bi or Po can be far wider than the real one, as it is in PbTe and Bi₂Te₃.", "With spin–orbit coupling a gap in r²SCAN+rVV10 is usually too narrow, so it needn't be nearer the real one than the gap without."], "caution": "Some of these results are doubtful; see the notes after them.", "values": {"has_imaginary_modes": false, "highest_frequency_cm-1": 161, "optical_frequencies_at_gamma_cm-1": [9, 14, 18, 26, 26, 29, 29, 36, 40, 41, 43, 44, 46, 53, 56, 57, 60, 66, 66, 69, 69, 75, 77, 80, 82, 115, 116, 116, 116, 120, 121, 122, 123, 124, 126, 136, 136, 137, 140, 141, 143, 144, 144, 144, 149], "highest_longitudinal_frequency_at_gamma_cm-1": 157, "frequencies_at_zone_boundary_cm-1": {"q = (0, 0, 1/2)": [6, 6, 9, 9, 17, 18, 20, 27, 27, 29, 37, 40, 41, 41, 45, 46, 54, 56, 58, 60, 66, 66, 69, 69, 77, 79, 81, 82, 116, 116, 116, 116, 121, 121, 122, 123, 125, 126, 136, 136, 138, 139, 142, 143, 144, 144, 148, 148], "q = (1, 0, 0)": [17, 18, 21, 21, 23, 27, 28, 28, 32, 33, 35, 37, 39, 40, 49, 50, 56, 56, 58, 60, 74, 74, 77, 78, 80, 81, 81, 82, 114, 115, 115, 116, 116, 119, 121, 122, 122, 123, 132, 134, 134, 138, 140, 141, 152, 156, 157, 161], "q = (1, 0, 1/2)": [18, 20, 21, 23, 23, 26, 27, 28, 32, 32, 35, 37, 40, 40, 50, 51, 54, 56, 57, 61, 73, 74, 77, 78, 80, 81, 81, 82, 114, 114, 115, 116, 116, 119, 121, 122, 122, 123, 133, 133, 136, 137, 140, 141, 153, 154, 160, 160], "q = (1/2, 1/2, 0)": [28, 29, 29, 32, 36, 37, 38, 39, 44, 45, 47, 50, 50, 53, 53, 56, 62, 64, 64, 66, 70, 72, 72, 73, 75, 76, 79, 79, 116, 116, 116, 116, 120, 122, 122, 123, 125, 126, 126, 126, 133, 133, 135, 135, 137, 138, 142, 143], "q = (1/2, 1/2, 1/2)": [28, 28, 30, 32, 36, 37, 37, 39, 45, 46, 47, 49, 50, 52, 54, 56, 62, 63, 65, 66, 70, 72, 72, 72, 75, 76, 79, 79, 116, 116, 116, 116, 120, 121, 122, 123, 125, 126, 126, 126, 133, 133, 135, 135, 137, 138, 142, 144]}, "dispersion_cm-1": {"(ζ, 0, 0)": {"ζ = 0": [0, 0, 0, 9, 15, 18, 26, 26, 29, 29, 36, 40, 41, 43, 44, 46, 54, 56, 57, 60, 66, 66, 69, 69, 75, 77, 80, 82, 115, 116, 116, 116, 120, 121, 122, 123, 125, 126, 136, 136, 140, 140, 143, 144, 144, 144, 149, 156], "ζ = 1/2*": [14, 16, 18, 19, 21, 22, 26, 29, 29, 31, 33, 38, 40, 41, 46, 47, 55, 56, 58, 62, 71, 71, 74, 75, 75, 75, 80, 81, 115, 115, 115, 116, 120, 121, 122, 122, 123, 124, 135, 135, 137, 139, 141, 142, 150, 152, 154, 158], "ζ = 1": [17, 18, 21, 21, 23, 27, 28, 28, 32, 33, 35, 37, 39, 40, 49, 50, 56, 56, 58, 60, 74, 74, 77, 78, 80, 81, 81, 82, 114, 115, 115, 116, 116, 119, 121, 122, 122, 123, 132, 134, 134, 138, 140, 141, 152, 156, 157, 161]}, "(0, ζ, 0)": {"ζ = 0": [0, 0, 0, 9, 14, 18, 26, 26, 29, 29, 36, 40, 41, 43, 44, 46, 53, 56, 57, 60, 66, 67, 69, 75, 77, 80, 82, 115, 115, 116, 116, 119, 120, 122, 123, 124, 126, 135, 136, 136, 137, 140, 141, 143, 144, 144, 144, 149], "ζ = 1/2*": [30, 30, 30, 32, 36, 38, 38, 39, 42, 45, 46, 49, 50, 52, 55, 56, 64, 66, 66, 67, 69, 69, 70, 71, 75, 76, 79, 80, 116, 116, 116, 116, 122, 122, 122, 123, 126, 126, 127, 127, 130, 131, 132, 133, 139, 139, 144, 144], "ζ = 1": [17, 18, 21, 21, 23, 27, 28, 28, 32, 33, 35, 37, 39, 40, 49, 50, 56, 56, 58, 60, 74, 74, 77, 78, 80, 81, 81, 82, 114, 115, 115, 116, 116, 119, 121, 122, 122, 123, 132, 134, 134, 138, 140, 141, 152, 156, 157, 161]}, "(0, 0, ζ)": {"ζ = 0": [0, 0, 0, 9, 15, 18, 26, 26, 29, 29, 36, 40, 41, 43, 44, 46, 53, 57, 58, 60, 66, 66, 69, 69, 77, 80, 80, 82, 115, 116, 116, 116, 120, 121, 122, 123, 125, 126, 136, 136, 137, 140, 142, 144, 144, 144, 146, 149], "ζ = 1/4*": [3, 5, 8, 9, 13, 19, 24, 26, 28, 29, 36, 40, 41, 42, 44, 46, 54, 56, 58, 60, 66, 66, 69, 69, 77, 79, 81, 82, 115, 116, 116, 116, 120, 121, 122, 123, 125, 126, 136, 136, 138, 140, 142, 144, 144, 144, 147, 149], "ζ = 1/2": [6, 6, 9, 9, 17, 18, 20, 27, 27, 29, 37, 40, 41, 41, 45, 46, 54, 56, 58, 60, 66, 66, 69, 69, 77, 79, 81, 82, 116, 116, 116, 116, 121, 121, 122, 123, 125, 126, 136, 136, 138, 139, 142, 143, 144, 144, 148, 148]}}, "density_of_states": {"bin_width_cm-1": 10, "percent_of_modes": [0, 2, 7, 10, 7, 10, 6, 11, 3, 2, 2, 11, 13, 11, 5, 1, 0]}, "mean_frequency_cm-1": 85, "mean_frequency_by_element_cm-1": {"Bi": 78, "Br": 92}, "debye_temperature_of_the_mean_frequency_K": 163, "widest_gap_cm-1": 0, "zero_point_energy_meV_per_atom": 15.8, "vibrational_free_energy_meV_per_atom": {"50 K": 13, "100 K": 3, "200 K": -32, "298 K": -79, "600 K": -269, "1000 K": -581}, "vibrational_entropy_J_per_K_mol_atoms": {"50 K": 12.2, "100 K": 25.3, "200 K": 41.3, "298 K": 51.0, "600 K": 68.3, "1000 K": 81.0}, "isochoric_heat_capacity_J_per_K_mol_atoms": {"50 K": 15.5, "100 K": 21.6, "200 K": 24.0, "298 K": 24.5, "600 K": 24.8, "1000 K": 24.9}, "isochoric_specific_heat_at_298_K_J_per_g_K": 0.17, "mean_on_site_force_constant_N_per_m": {"Bi": 96, "Br": 47}, "rms_displacement_along_one_axis_at_298_K_Å": {"Bi": 0.138, "Br": 0.157}, "rms_displacement_along_one_axis_at_0_K_Å": {"Bi": 0.039, "Br": 0.054}, "rms_displacement_by_axis_at_298_K_Å": {"Bi": {"a": 0.152, "b": 0.122, "c": 0.14}, "Br": {"a": 0.141, "b": 0.13, "c": 0.187}}}, "structure": {"cell": {"a": 13.512, "b": 4.234, "c": 20.27, "beta": 107.04}, "sites": [["Bi", "4i", 0.0757, 0, 0.3469], ["Bi", "4i", 0.17, 0, 0.9972], ["Bi", "4i", 0.1725, 0, 0.5031], ["Bi", "4i", 0.2074, 0, 0.1528], ["Br", "4i", 0.1364, 0, 0.8145], ["Br", "4i", 0.2972, 0, 0.6858], ["Br", "4i", 0.4443, 0, 0.3736], ["Br", "4i", 0.4486, 0, 0.8817]], "relaxed_in": "r²SCAN+rVV10", "starting_structure": "a measured one from the Crystallography Open Database"}, "ground_state": {"method": "r²SCAN+rVV10", "program": "dft", "energy_above_hull_meV_per_atom": 13, "magnetic_order": "none"}, "notes_on_the_results": {"notes": ["The zone's boundary is listed only where a wave doubles the cell. The softest mode there has 74% of its kinetic energy on Bi and 26% on Br, and moves the atoms mostly along b.", "The spectrum has no gap wider than 6 cm⁻¹.", "The displacements are rough, since they rest on long waves that slide layers, chains or molecules past one another."]}, "run_times": {"this_property": ["r²SCAN+rVV10 single point, 129 runs: from 9 s (16 atoms, 64 k-points) to 2.7 min (32 atoms, 32 k-points) on 16 vCPUs, summing to 78 min.", "r²SCAN DFPT permittivity and Born charges with their ground state (16 atoms, 90 k-points, 375-point k-mesh for the density and further k-points of its own for the field's response): 12 min on 16 vCPUs (AMD EPYC).", "phonopy, phonon spectrum and thermal properties from given force constants (16 atoms): 10 s on 4 vCPUs (Intel Xeon).", "phonopy, phonon density of states from given force constants (16 atoms): 4 s on 4 vCPUs (Intel Xeon).", "phonopy, phonon dispersion from given force constants (16 atoms): 1 s on 4 vCPUs (Intel Xeon).", "Together these used 24 vCPU-hours."]}}